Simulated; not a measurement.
{"formula": "Sc2HfCu4Ge4", "space_group": "Immm", "property": "orbital make-up of the electronic states", "method": {"name": "r²SCAN, with Löwdin's projections of the states", "program": "our DFT code", "known_error": "In our tests on 61 crystals, our DFT code and VASP agreed within 0.05 eV on a centre and 1 point on a share nine times in ten, but another choice of orbitals often changes a share by 10 to 60% of itself, and typically moves a centre by 0.1 eV, or by 0.3 for an early metal's d and 0.7 for a metal's p."}, "notes": ["Our DFT code projects the states on free atoms' orbitals, made orthogonal by Löwdin's method, and our own script averages over energy, so counts and shares are approximate.", "A shell's centre is the mean energy of the middle 80% of its filled states, over all its element's atoms, and its marks are the means around their 10% and 90% points. Its count includes its share of the bonds, so a formally empty shell has one too.", "Energies are from the Fermi level, and states are counted down to −12 eV, or −17 for Sc 3d, Hf 5d, Ge 4s and Ge 4p. A shell may have gaps between its marks, so its centre is a mean and needn't be a level. Weight in a distant band can pull a mark far out, and the centre too.", "Densities of states are of both spins, and are converged to about 5%, except beside narrow peaks and in dips. Those at the Fermi level are averaged over about 0.1 eV, so beside a steep edge they take in its tail.", "The rest of the states lies in shells that aren't named, such as most elements' outer s, or in no orbital, as between the atoms. Most metals' empty p shells aren't projected on, so their neighbours' counts and shares take in part of that weight.", "The d shell of Sc is wide enough to take in part of the neighbours' states, so its weight in the filled states and at the Fermi level can be too high.", "These states are calculated without spin–orbit coupling, which would split Hf 5d."], "structure": {"cell": {"a": 4.004, "b": 6.491, "c": 13.182}, "sites": [["Sc", "4i", 0, 0, 0.3739], ["Hf", "2b", 0, 0.5, 0.5], ["Cu", "8l", 0, 0.1929, 0.1724], ["Ge", "4g", 0, 0.3023, 0], ["Ge", "4j", 0.5, 0, 0.2166]], "relaxed_in": "r²SCAN", "starting_structure": "a calculated one from the Open Quantum Materials Database"}, "values": {"filled_shells": {"Sc 3d": {"electrons_per_atom": 2.0, "centre_eV": -2.51, "lower_mark_eV": -7.2, "upper_mark_eV": -0.5}, "Hf 5d": {"electrons_per_atom": 3.1, "centre_eV": -2.82, "lower_mark_eV": -7.7, "upper_mark_eV": -0.6}, "Cu 3d": {"electrons_per_atom": 9.7, "centre_eV": -3.9, "lower_mark_eV": -5.0, "upper_mark_eV": -2.6}, "Ge 4s": {"electrons_per_atom": 1.4, "centre_eV": -9.66, "lower_mark_eV": -11.3, "upper_mark_eV": -4.6}, "Ge 4p": {"electrons_per_atom": 3.4, "centre_eV": -3.73, "lower_mark_eV": -6.6, "upper_mark_eV": -1.3}}, "states_at_the_fermi_level_per_eV_per_atom": 0.25, "mean_states_per_eV_per_atom_in_ranges_from_the_fermi_level": {"−1.5 to 0 eV": 0.33, "−0.3 to 0 eV": 0.2, "0 to 0.3 eV": 0.29, "0 to 1.5 eV": 0.42}, "shares_at_the_fermi_level_percent": {"Sc 3d": 32, "Hf 5d": 24, "Ge 4p": 23, "Cu 3d": 11, "Ge 4s": 2, "the rest": 8}, "states_at_the_fermi_level_per_eV_per_atom_of_its_element": {"Sc 3d": 0.44, "Hf 5d": 0.66, "Cu 3d": 0.072, "Ge 4s": 0.013, "Ge 4p": 0.16}}, "ground_state": {"method": "r²SCAN", "program": "our DFT code", "energy_above_hull_meV_per_atom": 8, "magnetic_order": "none"}, "notes_on_the_results": {"notes": ["Within 1.5 eV of the Fermi level the density of states, per eV and atom and averaged over about 0.1 eV, is highest (0.59) at the lower end of that range. Within 1.5 eV of the Fermi level it is lowest (0.20) at −0.20 eV."]}, "run_times": {"this_property": ["Our DFT code, r²SCAN single point with density of states (11 atoms, 9×9×9 k-mesh, 17×17×17 k-mesh for the density of states): 67 s on 16 vCPUs (AMD EPYC)."]}}